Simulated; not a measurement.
{"formula": "SrTe", "space_group": "Fm-3m", "property": "relaxed structure and ground state", "method": {"name": "RPBE", "program": "dft", "in_general": "The crystal is relaxed with density functional theory in a plane-wave PAW code, using RPBE, a GGA functional, with spin. DFT starts from a learned potential's guess (PET-MAD or PET-OMat) where that lies near the starting structure, and from the starting structure too where the guess goes far. A few collinear magnetic orders are tried wherever a moment survives, and the relaxation keeps the starting symmetry unless such an order lowers it. All this is at 0 K, for perfectly ordered crystals, without zero-point energy, spin–orbit coupling, a Hubbard U or long-range dispersion forces.", "caveats": ["Spin–orbit coupling, which is left out, may narrow this gap. In our tests on 257 tellurides, pooled over methods from PBE and r²SCAN to hybrids and G₀W₀, it took 0.2 eV off the gap in the median, and up to 0.6."]}, "values": {"volume_Å3_per_atom": 39.59, "density_g_per_cm3": 4.51, "formation_energy_eV_per_atom": -1.729, "band_gap_eV": 1.99, "least_direct_gap_eV": 2.67, "magnetic_order": "none"}, "structure": {"cell": {"a": 6.816}, "sites": [["Sr", "4a", 0, 0, 0], ["Te", "4b", 0.5, 0.5, 0.5]], "relaxed_in": "RPBE", "starting_structure": "a calculated one from the Materials Project", "before_relaxation": {"space_group": "Fm-3m", "cell": {"a": 6.712}, "sites": [["Sr", "4a", 0, 0, 0], ["Te", "4b", 0.5, 0.5, 0.5]]}}, "notes_on_the_results": {"notes": ["Relaxed SrTe: space group Fm-3m, 2 atoms in the primitive cell, 39.59 Å³ per atom, 4.51 g/cm³", "Neighbours: Sr has 6 Te at 3.41 Å [SrTe₆ octahedron]. Te has 6 Sr at 3.41 Å.", "Formation energy: −1.729 eV per atom, from fcc Sr (space group Fm-3m, ferromagnetic in RPBE, unlike the real metal) and trigonal Te (space group P3_121).", "Magnetism: no moments survive from a start with parallel spins.", "Band gap (RPBE): 1.99 eV, indirect, from Γ to X. The least direct gap is 2.67 eV, at X. Spin–orbit coupling, which is left out, may narrow this gap. In our tests on 257 tellurides, pooled over methods from PBE and r²SCAN to hybrids and G₀W₀, it took 0.2 eV off the gap in the median, and up to 0.6."]}, "run_times": {"this_calculation": ["RPBE single point (2 atoms, 5×5×5 k-mesh, spin-polarised): 2 s on 4 vCPUs (Intel Xeon).", "RPBE relaxation, 2 runs (2 atoms, 3 steps): 3 s (5×5×5 k-mesh) and 3 s (8×8×8 k-mesh) on 4 vCPUs.", "RPBE single point with band energies, 3 runs (2 atoms, 5×5×5 k-mesh): from 1 s (bands at 12 k-points) to 2 s (bands at 47 k-points) on 4 vCPUs, summing to 4 s.", "Together these used 48 vCPU-seconds."]}}